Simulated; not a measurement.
{"formula": "Sc5Bi3N", "space_group": "P6_3/mcm", "property": "magnetic ground state among collinear orders", "method": {"name": "r²SCAN", "program": "dft", "known_error": "On metals with no moment on V to Ni or in an f shell in our tests, it told rightly whether a magnet has a net moment or is an antiferromagnet in 4 of 7, gave moments to 7 of 18 that have no magnetic order, and made weak magnets' moments several times too large. Its competing phases and elements may have used any of our builds. Put on one zero, their energies agreed within 0.13 meV per atom in nine of ten, but about one magnetic run in fifty ended in another state."}, "notes": ["The moments are spins alone, and a site's is that within a sphere whose radius is about 0.4 of its atom's shortest bond.", "A label such as Sc1 counts that element's sites, in the structure's order.", "The values with spin–orbit coupling rest on a further run, with no atom moved and the spins started along c. All the others leave it out."], "caution": "Some of these results are doubtful; see the notes after them.", "values": {"magnetic_order": "antiferromagnetic", "kind_of_order_is_decided_in_this_method": false, "net_moment_μB_per_formula_unit": 0.0, "site_moments_μB": {"Sc1": [0.17, -0.17]}, "with_spin_orbit": {"sizes_of_spin_moments_μB": {"Sc": {"from": 0.0, "to": 0.19}}}, "without_it_on_the_same_k_points": {"sizes_of_spin_moments_μB": {"Sc": {"from": 0.0, "to": 0.19}}}, "list_of_orders": [{"order": "parallel spins (0.3 μB on Sc)", "energy_meV_per_magnetic_atom": 0}, {"order": "spins opposed in none of the Sc1–Sc1 pairs at 2.99 Å and 1/3 at 4.97 Å (0.3 μB on Sc)", "energy_meV_per_magnetic_atom": 1.4}, {"order": "the ground state's order (spins opposed in half of the Sc1–Sc1 pairs at 2.99 Å and none at 4.97 Å)", "energy_meV_per_magnetic_atom": 1.6}, {"order": "spins opposed in none of the Sc1–Sc1 pairs at 2.99 Å and 2/3 at 4.97 Å (0.3 μB on Sc)", "energy_meV_per_magnetic_atom": 1.8}]}, "structure": {"cell": {"a": 8.617, "c": 5.969}, "sites": [["Sc", "4d", "1/3", "2/3", 0], ["Sc", "6g", 0.2023, 0, 0.25], ["Bi", "6g", 0.6026, 0, 0.25], ["N", "2b", 0, 0, 0]], "relaxed_in": "r²SCAN", "starting_structure": "a calculated one from the Alexandria database"}, "ground_state": {"method": "r²SCAN", "program": "dft", "energy_above_hull_meV_per_atom": 93}, "notes_on_the_results": {"notes": ["By their coarse meshes of k-points, the list's energies can be several meV off.", "The magnetic order is undecided, since the lowest states are too close to rank with confidence. One of them has a net moment of 0.9 μB per formula unit, and the values are for another. Spins are opposed in half of the Sc1–Sc1 pairs at 2.98 Å. The spins form (001) layers 3.0 Å apart, two up and two down. DFT often gives a metal weak moments that the real one lacks, so this one's may not be real.", "This is the lowest state found from 14 collinear starts. The list's distances and energies, per magnetic atom, are from rougher runs with fewer k-points, on the structure relaxed from parallel spins. With the two compared states relaxed and with the full k-points, this state lies 1.2 meV per magnetic atom below parallel spins. The list leaves out further states, from +3.4 up. The atoms that count as magnetic here are 2/5 of the Sc."]}}